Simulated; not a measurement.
{"material": "amorphous Mg₀.₉Sc₀.₁O₁.₀₅ on GaN", "family": "amorphous insulators on GaN and silicon carbide", "design": {"channel": "GaN", "host": "Mg", "guest": "Sc", "share": 0.1, "nitrogen": 0}, "what": "one cell of amorphous Mg₀.₉Sc₀.₁O₁.₀₅", "formula": "Mg56Sc6O65", "method": "Quenched from the melt with the learned potential PET-MAD, which also gave the vibrations, and relaxed with its cell in r²SCAN (our DFT code). The gap with vibrations is from one snapshot, so its difference from the gap at rest is noisy. A gap is at Γ. It passes over one filled level for every 20 anions, and up to as many empty ones that are spread over fewer than ten atoms. The optical permittivity is from r²SCAN in VASP.", "check_against_measurements": {"summary": "Barriers for holes were compared with 18 photoemission values from three groups, mostly of simple oxides on GaN. A change of insulator within one group's values was 0.63 eV off, against 1.03 eV for predicting no change, but among the metal oxides alone it was hardly better than predicting no change. Barriers for electrons failed the same check (1.6 eV off, no better than no change), and oxynitrides, the interface's own dipole and the other properties are unchecked.", "properties": {"barrier for holes": {"bar": "missed, with an error in a change of 0.63 eV, where 0.5 was allowed and predicting no change gives 1.03", "least_change_taken_as_resolved": "0.65 eV"}}, "failed": {"barrier for electrons": "an error in a change of 1.63 eV, against a bar of 0.50 and 1.60 for predicting no change"}}, "known_limit": "Against 12 measured cases on GaN and SiC, ten of this method's conduction edges were within about 0.8 eV, as often high as low. MgO's was about 3 eV too low, and that of an oxide of Al and Ti 1.5 eV too high. So a change in the barrier for electrons between insulators was no better than predicting none.", "caveats": ["By our own rule, a cell is partly crystallised if its cations' strongest Bragg peak is over half a perfect crystal's. Glassy ones have 0.15 to 0.4 of it, and some lie between.", "The hybrid's gaps of these glasses can miss those of real films by about 2 eV either way. Silica's is 9.9 eV against a measured 8.9 (Afanas'ev and Stesmans, 2000), and MgO's barriers on GaN are 2.3 eV for holes and 0.1 for electrons, against a measured 1.2 and 2.8 (Supardan and colleagues, 2019)."], "quench_ps": 14.4, "partly_crystallised": false, "density_g_cm3": 2.887, "optical_permittivity_zz": 2.969, "gap_ev": {"r2scan": 3.513, "hse06": 4.473, "dielectric_dependent_pbe0": 6.01, "dielectric_dependent_pbe0_with_vibrations": 5.9}, "cations": {"Mg": {"anions_around": 4.393, "median_bond_angstrom": 2.01}, "Sc": {"anions_around": 5.5, "median_bond_angstrom": 2.097}}, "largest_force_left_ev_angstrom": 0.026, "structure_from_learned_potential": {"lattice_angstrom": [[11.549, 0.0, 0.0], [0.0, 11.549, 0.0], [0.0, 0.0, 11.549]], "sites_fractional": [["O", 0.6467, 0.8812, 0.2538], ["O", 0.9006, 0.2083, 0.0576], ["Mg", 0.3452, 0.8509, 0.0225], ["O", 0.2575, 0.9834, 0.0936], ["O", 0.7185, 0.672, 0.0819], ["Mg", 0.803, 0.4581, 0.6231], ["O", 0.3401, 0.9454, 0.8634], ["Mg", 0.8972, 0.1895, 0.6002], ["O", 0.612, 0.5775, 0.8889], ["Mg", 0.7074, 0.0339, 0.2914], ["O", 0.3705, 0.2131, 0.4915], ["Mg", 0.203, 0.1858, 0.4277], ["O", 0.4619, 0.2001, 0.0561], ["Mg", 0.2971, 0.5379, 0.1728], ["O", 0.5984, 0.1122, 0.3954], ["Mg", 0.8247, 0.2559, 0.9092], ["O", 0.8386, 0.9566, 0.3851], ["Mg", 0.396, 0.8568, 0.532], ["Mg", 0.8633, 0.0458, 0.0533], ["O", 0.4282, 0.7821, 0.6925], ["Mg", 0.5053, 0.6585, 0.7797], ["Mg", 0.3491, 0.3586, 0.398], ["Mg", 0.1003, 0.9096, 0.1005], ["Mg", 0.3618, 0.3858, 0.6808], ["O", 0.6976, 0.0739, 0.125], ["Sc", 0.5507, 0.6468, 0.0393], ["Mg", 0.9363, 0.4454, 0.8107], ["Mg", 0.7396, 0.6503, 0.7943], ["O", 0.1439, 0.5864, 0.2359], ["Mg", 0.5809, 0.461, 0.5608], ["Mg", 0.6842, 0.2398, 0.7307], ["O", 0.6179, 0.6581, 0.3429], ["O", 0.0229, 0.7865, 0.5035], ["Sc", 0.7291, 0.796, 0.3859], ["O", 0.1325, 0.8351, 0.2548], ["O", 0.2239, 0.527, 0.0195], ["Sc", 0.6371, 0.9125, 0.0826], ["O", 0.9157, 0.8616, 0.7831], ["Mg", 0.2317, 0.7131, 0.3251], ["Mg", 0.2004, 0.0398, 0.9302], ["O", 0.4946, 0.8129, 0.0947], ["Mg", 0.8461, 0.7704, 0.1313], ["Mg", 0.965, 0.5979, 0.2504], ["O", 0.1466, 0.6984, 0.7352], ["Mg", 0.0141, 0.7419, 0.8503], ["Mg", 0.1089, 0.4261, 0.2815], ["O", 0.869, 0.2267, 0.4123], ["O", 0.1039, 0.3984, 0.8274], ["O", 0.8278, 0.0847, 0.8657], ["O", 0.5603, 0.5125, 0.1487], ["O", 0.9921, 0.0361, 0.2012], ["O", 0.6549, 0.7996, 0.7689], ["Mg", 0.4879, 0.8046, 0.2778], ["Mg", 0.1059, 0.0435, 0.5941], ["Mg", 0.7023, 0.5729, 0.2227], ["O", 0.1821, 0.3444, 0.3954], ["O", 0.8043, 0.8874, 0.0202], ["O", 0.8749, 0.7336, 0.295], ["O", 0.6005, 0.9834, 0.9183], ["Mg", 0.8526, 0.3949, 0.3744], ["O", 0.9447, 0.0304, 0.6314], ["Mg", 0.1267, 0.6559, 0.0711], ["O", 0.2228, 0.4555, 0.6068], ["Mg", 0.0838, 0.3961, 0.5229], ["Mg", 0.336, 0.5801, 0.5679], ["Mg", 0.9821, 0.025, 0.8063], ["O", 0.9683, 0.5085, 0.6327], ["Mg", 0.943, 0.636, 0.5094], ["Mg", 0.4618, 0.194, 0.6287], ["O", 0.6648, 0.5732, 0.6587], ["Mg", 0.6487, 0.7396, 0.6044], ["O", 0.3941, 0.7009, 0.9172], ["O", 0.5908, 0.8551, 0.5007], ["O", 0.2919, 0.1348, 0.2856], ["O", 0.8044, 0.7388, 0.5429], ["O", 0.1577, 0.7913, 0.9692], ["O", 0.2852, 0.7152, 0.4874], ["O", 0.8662, 0.4151, 0.9611], ["Mg", 0.2283, 0.9738, 0.3027], ["O", 0.4273, 0.4059, 0.944], ["Mg", 0.4302, 0.0919, 0.3764], ["Mg", 0.9042, 0.8698, 0.6015], ["Mg", 0.7028, 0.2294, 0.4594], ["Mg", 0.953, 0.0869, 0.3647], ["O", 0.3763, 0.6689, 0.2459], ["O", 0.4423, 0.485, 0.4724], ["O", 0.2414, 0.9228, 0.6241], ["Mg", 0.3256, 0.1357, 0.1265], ["Mg", 0.9892, 0.8582, 0.3514], ["O", 0.1102, 0.0417, 0.4214], ["Mg", 0.1223, 0.5315, 0.7142], ["O", 0.0668, 0.3432, 0.1423], ["O", 0.0746, 0.2333, 0.5886], ["Mg", 0.6164, 0.0161, 0.5437], ["O", 0.9628, 0.6597, 0.0826], ["O", 0.3848, 0.9215, 0.3668], ["O", 0.1448, 0.0827, 0.7713], ["Mg", 0.8417, 0.5746, 0.9998], ["Mg", 0.6082, 0.142, 0.9945], ["O", 0.2177, 0.2102, 0.9993], ["Mg", 0.9004, 0.3629, 0.1133], ["O", 0.332, 0.2289, 0.75], ["O", 0.8943, 0.6154, 0.8426], ["Mg", 0.5706, 0.4144, 0.8511], ["O", 0.7132, 0.1427, 0.603], ["Sc", 0.2858, 0.7891, 0.7979], ["Mg", 0.4764, 0.3675, 0.1086], ["Sc", 0.7647, 0.9242, 0.8526], ["Mg", 0.3695, 0.2504, 0.9185], ["Mg", 0.5107, 0.9159, 0.7861], ["Mg", 0.1516, 0.2522, 0.7397], ["Sc", 0.0585, 0.1636, 0.1017], ["Mg", 0.3111, 0.0426, 0.7206], ["O", 0.9868, 0.4981, 0.3993], ["O", 0.0383, 0.0247, 0.9813], ["Mg", 0.1646, 0.782, 0.5801], ["Mg", 0.3374, 0.5391, 0.8988], ["O", 0.4795, 0.0305, 0.6573], ["O", 0.836, 0.4712, 0.2218], ["O", 0.3788, 0.4105, 0.2406], ["Mg", 0.4824, 0.5508, 0.3135], ["O", 0.721, 0.3993, 0.4849], ["O", 0.8368, 0.3224, 0.7277], ["O", 0.5419, 0.338, 0.6808], ["O", 0.6527, 0.2693, 0.8938], ["O", 0.3922, 0.5409, 0.7348], ["Mg", 0.1472, 0.3786, 0.9934]]}, "structure_after_r2scan": {"lattice_angstrom": [[11.423, 0.299, -0.079], [0.299, 11.429, -0.109], [-0.079, -0.109, 11.775]], "sites_fractional": [["O", 0.6413, 0.8784, 0.2614], ["O", 0.8915, 0.2174, 0.0596], ["Mg", 0.3359, 0.8483, 0.0148], ["O", 0.2527, 0.9882, 0.0885], ["O", 0.7029, 0.6952, 0.08], ["Mg", 0.7919, 0.4565, 0.6263], ["O", 0.3409, 0.9344, 0.8595], ["Mg", 0.9022, 0.1916, 0.5957], ["O", 0.621, 0.5662, 0.8971], ["Mg", 0.7075, 0.0275, 0.2986], ["O", 0.3748, 0.201, 0.4916], ["Mg", 0.2066, 0.1877, 0.4336], ["O", 0.459, 0.2035, 0.0562], ["Mg", 0.293, 0.5408, 0.1786], ["O", 0.5971, 0.1092, 0.3989], ["Mg", 0.8219, 0.2587, 0.9135], ["O", 0.8494, 0.9527, 0.39], ["Mg", 0.3951, 0.8469, 0.5234], ["Mg", 0.864, 0.0513, 0.0802], ["O", 0.4697, 0.7801, 0.689], ["Mg", 0.5358, 0.6326, 0.7677], ["Mg", 0.3589, 0.3464, 0.3924], ["Mg", 0.0972, 0.9165, 0.0996], ["Mg", 0.3611, 0.3996, 0.7259], ["O", 0.6985, 0.0659, 0.1364], ["Sc", 0.5394, 0.6516, 0.0294], ["Mg", 0.9319, 0.4433, 0.8111], ["Mg", 0.837, 0.7232, 0.7266], ["O", 0.1362, 0.5847, 0.2451], ["Mg", 0.5722, 0.4568, 0.5627], ["Mg", 0.705, 0.1975, 0.746], ["O", 0.6126, 0.6526, 0.3366], ["O", 0.0229, 0.7784, 0.4921], ["Sc", 0.7131, 0.7823, 0.3864], ["O", 0.1271, 0.8383, 0.2524], ["O", 0.2245, 0.5297, 0.0271], ["Sc", 0.6422, 0.8962, 0.0897], ["O", 0.9262, 0.8602, 0.7891], ["Mg", 0.2245, 0.714, 0.3326], ["Mg", 0.1985, 0.0438, 0.9271], ["O", 0.4867, 0.8198, 0.0976], ["Mg", 0.8515, 0.7553, 0.1298], ["Mg", 0.9498, 0.577, 0.2519], ["O", 0.1552, 0.7065, 0.7379], ["Mg", 0.0374, 0.7513, 0.8623], ["Mg", 0.1137, 0.4205, 0.2838], ["O", 0.8692, 0.2208, 0.4167], ["O", 0.1015, 0.402, 0.8313], ["O", 0.8218, 0.092, 0.8454], ["O", 0.5496, 0.5167, 0.1353], ["O", 0.9984, 0.0501, 0.2003], ["O", 0.6879, 0.8189, 0.764], ["Mg", 0.4769, 0.8031, 0.2691], ["Mg", 0.116, 0.0488, 0.595], ["Mg", 0.6926, 0.5743, 0.2081], ["O", 0.1906, 0.3499, 0.4032], ["O", 0.8254, 0.8887, 0.0345], ["O", 0.867, 0.7239, 0.2949], ["O", 0.6085, 0.9751, 0.9329], ["Mg", 0.8443, 0.3876, 0.3762], ["O", 0.9558, 0.0288, 0.6277], ["Mg", 0.1069, 0.6487, 0.0844], ["O", 0.2176, 0.4494, 0.6269], ["Mg", 0.0849, 0.3976, 0.5264], ["Mg", 0.3233, 0.5632, 0.5645], ["Mg", 0.9841, 0.0267, 0.7982], ["O", 0.9582, 0.513, 0.6291], ["Mg", 0.9403, 0.631, 0.5009], ["Mg", 0.4557, 0.2045, 0.6357], ["O", 0.6538, 0.5779, 0.6518], ["Mg", 0.6356, 0.7499, 0.6147], ["O", 0.3965, 0.7045, 0.9203], ["O", 0.5879, 0.8579, 0.4979], ["O", 0.2915, 0.1365, 0.2837], ["O", 0.8051, 0.7439, 0.5555], ["O", 0.1398, 0.784, 0.9937], ["O", 0.2826, 0.71, 0.4943], ["O", 0.8472, 0.4225, 0.9499], ["Mg", 0.2228, 0.9772, 0.2999], ["O", 0.4174, 0.4056, 0.9183], ["Mg", 0.4301, 0.0821, 0.3755], ["Mg", 0.8954, 0.8964, 0.5513], ["Mg", 0.7017, 0.2243, 0.4635], ["Mg", 0.9618, 0.0847, 0.3632], ["O", 0.3689, 0.6698, 0.2516], ["O", 0.4382, 0.4801, 0.4653], ["O", 0.2564, 0.9159, 0.6263], ["Mg", 0.3252, 0.1375, 0.1267], ["Mg", 0.9846, 0.8403, 0.3416], ["O", 0.1193, 0.0439, 0.4259], ["Mg", 0.1073, 0.5412, 0.7213], ["O", 0.0635, 0.3522, 0.1388], ["O", 0.0791, 0.2341, 0.5855], ["Mg", 0.6108, 0.0186, 0.5495], ["O", 0.9423, 0.6182, 0.0855], ["O", 0.3781, 0.9159, 0.3667], ["O", 0.1474, 0.0865, 0.7693], ["Mg", 0.8043, 0.5886, 0.9605], ["Mg", 0.6091, 0.1357, 0.0061], ["O", 0.217, 0.2141, 0.9983], ["Mg", 0.8942, 0.384, 0.1017], ["O", 0.3303, 0.2289, 0.7546], ["O", 0.9191, 0.6224, 0.8362], ["Mg", 0.5807, 0.403, 0.8539], ["O", 0.7208, 0.134, 0.5988], ["Sc", 0.3182, 0.775, 0.7709], ["Mg", 0.4704, 0.3717, 0.0994], ["Sc", 0.778, 0.9276, 0.8685], ["Mg", 0.368, 0.2455, 0.9179], ["Mg", 0.5294, 0.917, 0.7924], ["Mg", 0.1539, 0.2594, 0.7352], ["Sc", 0.0573, 0.1721, 0.0953], ["Mg", 0.3192, 0.0404, 0.7261], ["O", 0.9806, 0.4887, 0.3986], ["O", 0.0352, 0.035, 0.9764], ["Mg", 0.1582, 0.7862, 0.5837], ["Mg", 0.3272, 0.5545, 0.9033], ["O", 0.4928, 0.0411, 0.6763], ["O", 0.8191, 0.4607, 0.2294], ["O", 0.3808, 0.4069, 0.2384], ["Mg", 0.4785, 0.5473, 0.315], ["O", 0.715, 0.3946, 0.488], ["O", 0.8359, 0.3183, 0.7272], ["O", 0.5314, 0.3492, 0.6882], ["O", 0.6494, 0.2542, 0.8981], ["O", 0.3774, 0.5711, 0.7361], ["Mg", 0.1471, 0.3848, 0.994]]}, "run_times": ["r²SCAN and HSE06 on the channel's crystal in our DFT code (4 atoms): 11 s on 16 vCPUs (Intel Xeon).", "melt, quench and vibrations of the glass with PET-MAD, 6 runs (127 atoms): 2,487 to 2,578 s each on 4 vCPUs (AMD EPYC).", "r²SCAN relaxation of the glass in our DFT code, 6 runs (127 atoms): 144 to 797 s each on 16 vCPUs (AMD EPYC).", "levels of the glass in our DFT code, once with HSE06 and twice with dielectric-dependent PBE0, 6 runs (127 atoms): 471 to 939 s each on 16 vCPUs (AMD EPYC, Intel Xeon).", "melt and quench of the insulator on the channel with PET-MAD, 10 runs (310 atoms): 1,018 to 2,305 s each on 16 vCPUs (AMD EPYC, Intel Xeon).", "r²SCAN relaxation of the stack in our DFT code, 10 runs (400 atoms): 310 to 557 s each on 16 vCPUs (AMD EPYC, Intel Xeon)."]}